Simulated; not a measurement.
{"formula": "Ni3Ge", "space_group": "Pmmn", "property": "electric field gradients and quadrupole couplings", "method": {"name": "r²SCAN", "program": "our DFT code", "known_error": "In our tests on 74 crystals, 83 quadrupole couplings of various elements lay typically 10% from the measured ones, and within 25% four times in five, though small ones can be far off."}, "notes": ["The gradients are for atoms at rest. Vzz is the tensor's principal value of largest size. A coupling is the size of eQVzz/h, for the isotope's tabulated quadrupole moment Q (Stone, IAEA, INDC(NDS)-0833, 2021). A site's number counts its element's sites in the structure's order."], "caution": "Some of these results are doubtful; see the notes after them.", "structure": {"origin_choice": 2, "cell": {"a": 4.068, "b": 5.075, "c": 4.272}, "sites": [["Ni", "2a", 0.25, 0.25, 0.1814], ["Ni", "4e", 0.25, 0.5009, 0.6804], ["Ge", "2b", 0.25, 0.75, 0.1857]], "relaxed_in": "r²SCAN", "starting_structure": "a calculated one from the Alexandria database"}, "values": {"sites": {"Ni1": {"Vzz_1e21_V_per_m2": -1.53, "asymmetry": 0.8, "isotope": "61Ni", "quadrupole_coupling_size_MHz": 6.0, "highest_NQR_line_MHz": 3.31}, "Ni2": {"Vzz_1e21_V_per_m2": 1.1, "asymmetry": 0.84, "isotope": "61Ni", "quadrupole_coupling_size_MHz": 4.3, "highest_NQR_line_MHz": 2.39}, "Ge": {"Vzz_1e21_V_per_m2": 0.69, "asymmetry": 0.15, "Vzz_axis": "along b (towards a neighbouring Ni)", "isotope": "73Ge", "quadrupole_coupling_size_MHz": 3.27, "highest_NQR_line_MHz": 0.543}}}, "ground_state": {"method": "r²SCAN", "program": "our DFT code", "energy_above_hull_meV_per_atom": 38, "magnetic_order": "none"}, "notes_on_the_results": {"notes": ["By Löwdin's projections, Ge's p orbital along the axis of Vzz holds 1.07 electrons, and the two across it 1.10 each on average. These counts move charge from anions to cations, so they compare only between sites with like neighbours, and to about 0.03 electron. In our tests an imbalance of under 0.2 electron followed the gradient poorly.", "The gradient at Ni1 and Ni2 is less sure than the known error says. In our repeats of gradients over 0.3 × 10²¹ V/m² that passed our other checks, our DFT code's and VASP's sizes differed by over a quarter at 17 of 48 sites of Ni and 12 of 44 of Ir, against 4% of all others.", "At Ni1 and Ni2, a coarser mesh of k-points may change the gradient by up to a quarter, or by 0.04 × 10²¹ V/m² where it is small.", "Where the asymmetry is near 1, Vzz's sign and axis say little.", "The remaining notes are on the crystal's structure and ground state.", "The crystal lies 38 meV per atom above another structure of this formula, one from the Materials Project in space group Pm-3m."]}, "run_times": {"this_property": ["Our DFT code, r²SCAN single point with electric field gradients, 2 runs (8 atoms): 17 s (2,112 k-points) and 38 s (4,576 k-points) on 16 vCPUs (Intel Xeon).", "Our DFT code, r²SCAN single point (8 atoms, 960 k-points): 45 s on 4 vCPUs (AMD EPYC).", "Together these used 18 vCPU-minutes."]}}